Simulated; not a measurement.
{"formula": "Ba2SeI2", "space_group": "R-3m", "property": "one free layer's structure and bands, and the energy to peel it off the crystal", "method": {"name": "r²SCAN+rVV10, with HSE06 for the gap that is marked so", "program": "dft", "known_error": "In our tests its exfoliation energies lay within the wide scatter of measurements for three crystals and 35% under the one measurement for a fourth, the gaps of 11 monolayers were on average a fifth narrower than tunnelling spectra give on a substrate (which itself narrows them), and the ionisation energies of three dichalcogenides were within 0.15 eV of the usual values on a substrate, so that with the narrow gaps their affinities came out 0.4 to 0.6 eV too large, while wide-gap BN's ionisation energy was 1.5 eV too small. Those tests were all without HSE06."}, "notes": ["The layer's other figures leave out spin–orbit coupling.", "The shortest contact between the crystal's layers is I–I.", "The layer was relaxed with about 14 Å of vacuum between its images, keeping its symmetry, and wasn't tested for distortions or unstable vibrations. Its cell is converged to about 0.3% by its stress, with any steps made between relaxations in fixed cells.", "The space group and the ground state are the bulk crystal's, as are the sizes of the errors in the later notes, though their warnings about the method hold for the layer too.", "The remaining notes are on the crystal's structure and ground state.", "The gap in r²SCAN+rVV10 is typically 20 to 30% too narrow, by our tests.", "With spin–orbit coupling a gap in r²SCAN+rVV10 is usually too narrow, so it needn't be nearer the real one than the gap without."], "caution": "Some of these results are doubtful; see the notes after them.", "structure": {"free_layer": {"layer_group_in_its_standard_setting": "p-3m1", "cell": {"a": 4.846, "b": 4.846, "gamma": 120.0}, "columns": ["element", "x", "y", "height_Å"], "atoms": [["Ba", 0.6667, 0.3333, -1.848], ["Ba", 0.3333, 0.6667, 1.848], ["Se", 0.0, 0.0, 0.0], ["I", 0.3333, 0.6667, -3.794], ["I", 0.6667, 0.3333, 3.794]], "relaxed_in": "r²SCAN+rVV10"}, "bulk_crystal": {"cell": {"a": 4.846, "c": 32.658}, "sites": [["Ba", "6c", 0, 0, 0.3899], ["Se", "3a", 0, 0, 0], ["I", "6c", 0, 0, 0.2171]], "relaxed_in": "r²SCAN+rVV10", "starting_structure": "a calculated one from the Alexandria database"}}, "values": {"exfoliation_energy_meV_per_Å2": 9.8, "exfoliation_energy_meV_per_atom": 40, "layer_band_gap_eV": 3.29, "layer_gap_is_direct": false, "layer_least_direct_gap_eV": 3.49, "layer_valence_top_at": "Γ", "layer_conduction_bottom_at": "M", "layer_band_gap_hse06_eV": 3.82, "layer_band_gap_with_spin_orbit_eV": 3.06, "layer_ionisation_energy_eV": 7.07, "layer_electron_affinity_eV": 3.78, "layer_magnetic_order": "none", "layer_thickness_between_outermost_nuclei_Å": 7.59, "layer_strain_when_freed_percent": 0.0, "layer_spacing_in_the_crystal_Å": 10.89, "shortest_contact_between_layers_Å": 4.32}, "ground_state": {"method": "r²SCAN+rVV10", "program": "dft", "energy_above_hull_meV_per_atom": 81, "magnetic_order": "none"}, "notes_on_the_results": {"notes": ["Where the edges lie is less sure than the gap, since other valleys may come close.", "In HSE06, by the DFT code, at the same positions and without spin–orbit coupling, the layer's gap is 3.82 eV, indirect by 0.23 eV. The crystal's gap in HSE06 is 3.56 eV.", "In the DFT code's r²SCAN+rVV10, the layer's gap is 3.06 eV with spin–orbit coupling and 3.29 eV without."]}, "run_times": {"this_property": ["r²SCAN+rVV10 single point, 7 runs (5 atoms): from 5 s (75 k-points) to 9 s (16 k-points, cell with vacuum) on 4 vCPUs, summing to 48 s.", "r²SCAN+rVV10 relaxation in a fixed cell, 2 runs (5 atoms, 25 k-points, cell with vacuum): 11 s (2 steps) and 14 s (5 steps) on 4 vCPUs (Intel Xeon).", "r²SCAN+rVV10 single point with band energies, 6 runs (5 atoms, 25 k-points, cell with vacuum): from 14 s (bands at 31 k-points) to 27 s (bands at 60 k-points) on 4 vCPUs (Intel Xeon), summing to 2.1 min.", "HSE06 single point with band energies (5 atoms, 16 k-points, bands at 1 k-point, cell with vacuum): 7 s on 16 vCPUs (AMD EPYC).", "HSE06 single point (5 atoms, 32 k-points): 9 s on 16 vCPUs (Intel Xeon).", "r²SCAN+rVV10+SOC single point with band energies, 2 runs (5 atoms, 16 k-points, cell with vacuum): 5 s (with a search for the band edges over many further k-points) and 9 s (bands at 10 k-points) on 16 vCPUs.", "Together these used 21 vCPU-minutes."]}}